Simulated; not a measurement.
{"formula": "P3N5", "space_group": "Imm2", "property": "piezoelectric response", "method": {"name": "r²SCAN, from the Berry phases and stresses of strained cells, the Born charges and the vibrations at Γ, at 0 K", "program": "dft", "known_error": "In our tests of r²SCAN on three crystals like wurtzite, d₃₃ was 2 to 20% from the measured one, and a soft crystal's coefficients, or those whose electrons' and atoms' parts largely cancel, can be much further off."}, "notes": ["The coefficients are the independent ones of one domain, in Voigt's notation, with x along a and y in the plane of a and b. e is for a held strain, and d for a free crystal. Both change sign in the inverted crystal.", "The remaining notes are on the crystal's structure and ground state.", "The measured crystal that matches it was made under high pressure, and may be only metastable at normal pressure.", "A real form can lie above another if it is made at high pressure or temperature. DFT can also misrank two forms, as r²SCAN puts rutile above anatase, and hcp Co above bcc.", "The gap in r²SCAN is typically 20 to 30% too narrow, by our tests."], "caution": "Some of these results are doubtful; see the notes after them.", "structure": {"cell": {"a": 2.616, "b": 12.933, "c": 4.433}, "sites": [["P", "2a", 0, 0, 0], ["P", "4d", 0, 0.3176, 0.1532], ["N", "2b", 0, 0.5, 0.6971], ["N", "4d", 0, 0.1039, 0.7769], ["N", "4d", 0, 0.2249, 0.427]], "relaxed_in": "r²SCAN", "starting_structure": "a measured one from the Crystallography Open Database"}, "values": {"largest_longitudinal_e_C_per_m2": 0.75, "largest_longitudinal_d_pC_per_N": 4.1, "largest_shear_d_pC_per_N": 8.2, "size_of_hydrostatic_d_pC_per_N": 3.7, "largest_longitudinal_g_mV_m_per_N": 47.9, "largest_thickness_coupling_k2_percent": 3.1, "largest_shear_thickness_coupling_k2_percent": 5.3, "largest_clamped_film_e31f_C_per_m2": 0.54, "largest_harvesting_figure_GPa": 4.1, "e_C_per_m2": {"e15": 0.1, "e24": 0.61, "e31": 0.59, "e32": 0.49, "e33": 0.39}, "d_pC_per_N": {"d15": 0.8, "d24": 8.2, "d31": 0.6, "d32": 1.4, "d33": 1.7}, "elastic_constants_GPa": {"C11": 882, "C12": 13.2, "C13": 27.8, "C22": 298, "C23": 39.2, "C33": 192, "C44": 74.5, "C55": 124, "C66": 107}}, "ground_state": {"method": "r²SCAN", "program": "dft", "energy_above_hull_meV_per_atom": 88, "magnetic_order": "none"}, "notes_on_the_results": {"notes": ["The longitudinal e is largest in size along (x, y, z) = (0.00, 0.75, 0.66), at +0.75 C/m². Of that, +0.18 comes from the electrons with the atoms held, and +0.57 from the atoms' shifts, to which the vibration at 290 cm⁻¹ (79% N and 21% P, by kinetic energy) gives +0.43.", "A plate's most nearly longitudinal thickness vibration has a coupling k² of up to 3.1%, with the plate's normal along (x, y, z) = (0.00, 0.64, 0.77). Along it, the static permittivity with the cell held is 8.8, and the stiffness against stretching is 207 GPa. A shear thickness vibration's k² is up to 5.3%, with the normal along b. Its motion is along (x, y, z) = (0.00, 0.00, 1.00), with an e of 0.61 C/m² in size and a stiffness at zero field of 74.5 GPa. The static permittivity along that normal is 10.3.", "In a film that its substrate holds in the plane, the transverse coefficient e₃₁,f, which is the charge on its faces for a stretch in the plane, is up to 0.54 C/m² in size, with the film's normal along c. With that normal, e₃₁,f is +0.54 C/m² for a stretch along (x, y, z) = (1.00, 0.00, 0.00), against +0.41 for one across that. Of the +0.54, +0.21 comes from the electrons with the atoms held, and +0.33 from the atoms' shifts, to which the vibration at 899 cm⁻¹ (61% N and 39% P, by kinetic energy) gives +0.37. The harvesting figure e₃₁,f²/ε is up to 4.1 GPa, with the normal along c, where the film's relative permittivity is 8.0.", "In size, the largest longitudinal d is 4.1 pC/N, along (x, y, z) = (0.00, 0.77, 0.64). The largest voltage coefficient g of a plate with electrodes on its faces, which is d over the free crystal's permittivity, both along its normal, is 47.9 mV m/N, along (x, y, z) = (0.00, 0.73, 0.69). The largest shear coefficient of any cut is 8.2 pC/N in size, with the field along b, and the shear in a plane that contains the field. The hydrostatic coefficient, which is the polarisation that an equal pressure on all sides gives, is 3.7 pC/N in size. For a field along the polar axis, in whichever sense gives the larger result, the least of the three principal strain coefficients is 0.6 pC/N. That is no further from zero than its error of 0.8 pC/N, so its sign isn't settled.", "The remaining notes are on the crystal's structure and ground state.", "The crystal lies 88 meV per atom above another structure of this formula, one from the Materials Project in space group C2/c."]}, "run_times": {"this_property": ["r²SCAN DFPT Γ-point phonons, permittivity and Born charges with their ground state (8 atoms, 135 k-points, further k-points of its own for the field's response): 12 s on 16 vCPUs (AMD EPYC).", "r²SCAN single point with Berry-phase polarisation, 7 runs (8 atoms, 864 k-points): 13 to 20 s each on 4 vCPUs (AMD EPYC), summing to 2.1 min.", "Together these used 12 vCPU-minutes."]}}